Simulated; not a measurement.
{"formula": "Rb3LaPu2O9", "space_group": "P3m1", "property": "band gap", "method": {"name": "HSE06, without phonons or spin–orbit coupling", "program": "dft", "known_error": "We have no test on such magnets, and in our tests on four magnetic dioxides of actinides HSE06 missed the measured gap by 0.3 eV on average."}, "notes": ["The least direct gap is taken within one spin.", "Spin–orbit coupling, which is left out, splits a partly filled f shell, and may change this gap markedly.", "The remaining notes are on the crystal's structure and ground state.", "A partly filled 5f shell has several states in r²SCAN, and a calculation can end in one that is up to 0.1 eV per atom above the lowest, with another gap and another ranking of the magnetic orders. An order of the 5f electrons can distort a crystal far more here than it really does: in our tests it strained a cubic one by 3.5%.", "r²SCAN puts the filled 5f levels of plutonium too high and the empty ones too low, so the real gap may be much wider than r²SCAN's, as it was by 1.5 to 2 eV in our tests of three dioxides.", "r²SCAN can choose the wrong magnetic order, or give one to a crystal that really has none."], "caution": "The crystal's structure or ground state is in some doubt; see the notes after the results.", "values": {"band_gap_eV": 2.52, "gap_type": "between opposite spins", "valence_top_at": "M", "conduction_bottom_at": "A", "least_direct_gap_eV": 2.87, "least_direct_gap_at": "K", "band_gap_with_spin_orbit_eV": null}, "structure": {"cell": {"a": 6.192, "c": 7.596}, "sites": [["Rb", "1a", 0, 0, 0], ["Rb", "1b", "1/3", "2/3", 0.3343], ["Rb", "1c", "2/3", "1/3", 0.6649], ["La", "1a", 0, 0, 0.4952], ["Pu", "1b", "1/3", "2/3", 0.8422], ["Pu", "1c", "2/3", "1/3", 0.163], ["O", "3d", 0.1827, 0.8173, 0.6906], ["O", "3d", 0.4911, 0.5089, 0.9934], ["O", "3d", 0.8222, 0.1778, 0.3167]], "relaxed_in": "r²SCAN", "starting_structure": "a calculated one from the Alexandria database"}, "ground_state": {"method": "r²SCAN", "program": "dft", "energy_above_hull_meV_per_atom": 52, "band_gap_eV": 1.02, "band_gap_with_spin_orbit_eV": 0.69, "magnetic_order": "ferrimagnetic"}, "notes_on_the_results": {"notes": ["The valence top is in the majority spin, and the conduction bottom in the other.", "HSE06 with spin–orbit coupling isn't set up here for magnets. The change that the coupling makes in r²SCAN would leave a gap of 2.18 eV, but what it does to this partly filled shell there needn't hold in HSE06.", "The remaining notes are on the crystal's structure and ground state.", "The crystal's relaxation began in space group P-3m1 with 15 atoms in the primitive cell, and didn't keep that symmetry.", "The ground state's moments on plutonium are the spins alone, without the orbital moments that spin–orbit coupling brings. The real moments on plutonium, and their order, may be quite different, or they may vanish.", "Against the structure on which the magnetic orders were first compared, the lowest one's relaxation shifts atoms by up to 0.11 Å."]}, "run_times": {"this_property": ["HSE06 single point with band energies, 2 runs (15 atoms, 36 k-points, bands at 4 k-points, spin-polarised): 5.0 to 9.1 min each on 16 vCPUs (Intel Xeon).", "PBEsol+U single point, 2 runs (15 atoms, 18 k-points, spin-polarised): 21 to 24 s each on 4 vCPUs (Intel Xeon).", "PBEsol+U search for the lowest filling of the orbitals (15 atoms, 18 k-points, spin-polarised, light settings): 3.9 min on 4 vCPUs (Intel Xeon).", "Together these used 4.1 vCPU-hours."]}}